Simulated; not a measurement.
{"formula": "SnGeO3", "space_group": "R-3", "property": "electronic permittivity and Born charges", "method": {"name": "HSE06 perturbation theory, with the ions held, on the structure from r²SCAN", "program": "dft", "known_error": "In our tests of HSE06 on 19 crystals without moments, the electronic permittivity was typically 2% from the measured one, and at worst 35% too low."}, "notes": ["The indices and the reflectance, at normal incidence, hold well below the gap and above the vibrations, and the polarisability is by Clausius and Mossotti's relation. A single permittivity is a mean over directions, and the single index and the reflectance follow from the mean electronic permittivity. The principal indices are listed lowest first, and the birefringence is their spread.", "Tensors have x along a and y in the plane of a and b, and a Born tensor is that of the atom at its site's listed position, with a row for each direction of the field. An element's sites are numbered in the structure's order.", "The structure's stability wasn't tested in HSE06.", "The values leave out spin–orbit coupling.", "The remaining notes are on the crystal's structure and ground state.", "The gap in r²SCAN is typically 20 to 30% too narrow, by our tests."], "caution": "The crystal's structure or ground state is in some doubt; see the notes after the results.", "structure": {"cell": {"a": 15.534, "c": 7.192}, "sites": [["Sn", "18f", 0.0308, 0.2475, 0.4791], ["Ge", "18f", 0.0372, 0.2202, 0.9798], ["O", "18f", 0.0056, 0.7443, 0.215], ["O", "18f", 0.0161, 0.4462, 0.8039], ["O", "18f", 0.0621, 0.8794, 0.9003]], "relaxed_in": "r²SCAN", "starting_structure": "a calculated one from the Alexandria database"}, "values": {"electronic_permittivity": 3.72, "refractive_index": 1.93, "principal_refractive_indices": [1.928, 1.928, 1.934], "birefringence": 0.006, "reflectance_below_the_gap": 0.101, "electronic_polarisability_Å3_per_formula_unit": 9.49, "electronic_permittivity_tensor": [[3.72, 0, 0], [0, 3.72, 0], [0, 0, 3.74]], "born_charges_e": [{"site": "Sn", "mean": 2.92, "tensor": [[3.16, 0.41, -0.35], [0.34, 2.5, -0.22], [-0.37, -0.28, 3.1]]}, {"site": "Ge", "mean": 3.56, "tensor": [[3.89, 0.18, -0.2], [0.32, 3.26, -0.01], [0.49, 0.3, 3.54]]}, {"site": "O1", "mean": -2.16, "tensor": [[-2.32, 0.34, -0.06], [0.44, -1.2, 0.12], [0.08, 0.03, -2.95]]}, {"site": "O2", "mean": -2.29, "tensor": [[-2.34, -0.35, 0.18], [-0.48, -2.38, 0.15], [0.34, 0.21, -2.13]]}, {"site": "O3", "mean": -2.04, "tensor": [[-2.0, -1.16, 0.01], [-1.21, -2.57, 0.05], [-0.08, 0.06, -1.55]]}]}, "ground_state": {"method": "r²SCAN", "program": "dft", "energy_above_hull_meV_per_atom": 62, "magnetic_order": "none"}, "notes_on_the_results": {"notes": ["The remaining notes are on the crystal's structure and ground state.", "Another structure of this formula, one from OQMD in space group R-3 too but with its atoms arranged differently, lies 61 meV per atom below the crystal."]}, "run_times": {"this_property": ["HSE06 single point (30 atoms, 3×3×3 k-mesh): 37 s on 16 vCPUs (AMD EPYC).", "HSE06 DFPT permittivity and Born charges with their ground state (30 atoms, 3×3×3 k-mesh, further k-points of its own for the field's response): 2.4 min on 32 vCPUs (AMD EPYC).", "Together these used 87 vCPU-minutes."]}}